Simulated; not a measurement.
{"formula": "K4Si23", "space_group": "Pm-3n", "property": "sound speeds, the Debye temperature, and rough estimates of the thermal conductivity", "method": {"name": "Christoffel's equation for sound, starting from the crystal as relaxed in AM05", "program": "VASP 6.6.1", "run_in": "AM05", "by_quantity": ["Debye temperature, longitudinal speed of sound, transverse speed of sound: AM05, from the elastic constants"], "in_general": "The elastic constants, from strained cells in the ground state's own method, give the speeds and the Debye temperature. Cahill's model gives the conductivity of a glass, and Slack's formula a rough one for the crystal, with no scattering calculated and the anharmonicity guessed from Poisson's ratio. In our test on 51 measured crystals, with r²SCAN's elastic constants, Slack's was typically off by a factor of 2.6, either way. The ground state's own program gives the stresses. Our own scripts fit the elastic constants to them, and apply the published formulas."}, "structure": {"cell": {"a": 10.258}, "sites": [["K", "2a", 0, 0, 0], ["K", "6c", 0.25, 0, 0.5], ["Si", "6d", 0.25, 0.5, 0], ["Si", "16i", 0.1847, 0.1847, 0.1847], ["Si", "24k", 0, 0.118, 0.3067]], "relaxed_in": "AM05", "starting_structure": "a calculated one from the Materials Project"}, "values": {"longitudinal_sound_speed_of_a_polycrystal_in_km/s": 7.73, "shear_sound_speed_of_a_polycrystal_in_km/s": 4.61, "Debye_mean_of_the_sound_speeds_in_km/s": 5.09, "highest_sound_speed_in_any_direction_in_km/s": 7.91, "lowest_sound_speed_in_any_direction_in_km/s": 4.3, "acoustic_impedance_of_a_polycrystal_in_MRayl": 19.1, "Debye_temperature_from_the_elastic_constants_in_K": 559, "least_lattice_thermal_conductivity_at_300_K_by_Cahill's_model_in_W/(m_K)": 1.05, "lattice_thermal_conductivity_at_300_K_by_Slack's_formula_in_W/(m_K)": null}, "notes_on_the_results": {"notes": ["Sound, from the elastic constants by VASP's AM05: in a polycrystal 7.73 km/s lengthwise and 4.61 in shear, from a bulk modulus of 77.6 GPa, a shear modulus of 52.4 GPa and a density of 2.47 g/cm³. Its acoustic impedance is 19.1 MRayl.", "The three waves' speeds in km/s are 7.49, 4.83 and 4.83 along a. Over all directions they range from 4.30 to 7.91.", "Debye temperature: 559 K, from a mean speed of 5.09 km/s, which is over the single crystal's directions and weights the slowest waves most.", "Cahill's model gives 1.05 W/(m K) at 300 K for the conductivity that its lattice would have as a glass, which is roughly the least that it could have.", "In AM05 it is a metal, whose electrons carry and scatter heat, so Slack's estimate is left out."]}, "run_times": {"this_calculation": ["The learned potential PET-OMat, finite-difference Hessian to precondition DFT's relaxation, 2 runs (54 atoms): 17 s each on 4 vCPUs (Intel Xeon).", "VASP, AM05 relaxation in a fixed cell for the elastic constants, 2 runs (54 atoms, 6×6×6 k-mesh): 54 min (5 steps) and 71 min (4 steps) on 32 vCPUs.", "Together these used 67 vCPU-hours."]}}